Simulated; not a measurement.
{"formula": "Ba3LaRu2O9", "space_group": "P6_3/mmc", "property": "a calculation that gave no result", "of": {"calculation": "a slab", "settings": {"faces": 3, "most_electrons": 3000, "hybrid_electrons": 1200, "states": true, "thickness": 12, "hybrid": true}, "face": "(1 0 -1 1)", "cut": "1 of 3"}, "method": {"name": "a slab, for the crystal as relaxed in r²SCAN", "program": "dft"}, "notes": ["The remaining notes are on the crystal's structure and ground state.", "r²SCAN can choose the wrong magnetic order, or give one to a crystal that really has none."], "caution": "The crystal's structure or ground state is in some doubt; see the notes after the results.", "structure": {"cell": {"a": 5.959, "c": 15.134}, "sites": [["Ba", "2b", 0, 0, 0.25], ["Ba", "4f", "1/3", "2/3", 0.1121], ["La", "2a", 0, 0, 0], ["Ru", "4f", "1/3", "2/3", 0.6654], ["O", "6h", 0.5102, 0.0204, 0.25], ["O", "12k", 0.1777, 0.3554, 0.5965]], "relaxed_in": "r²SCAN", "starting_structure": "a calculated one from the Materials Project"}, "ground_state": {"method": "r²SCAN", "program": "dft", "energy_above_hull_meV_per_atom": 0, "magnetic_order": "antiferromagnetic"}, "notes_on_the_results": {"notes": ["The slab of (1 0 -1 1) gave no values. A run needed more time or memory than it was given.", "The remaining notes are on the crystal's structure and ground state.", "Without a U, the gap in r²SCAN of a compound with moments on an open d shell can be several times too narrow.", "The ground state leaves out spin–orbit coupling, which is strong on Ru, and can change or remove the moments, and with them the order and any gap."]}, "run_times": {"this_calculation": ["The learned potential PET-OMat, first guess at the structure, which DFT may not use (60 atoms): 13 s on 4 vCPUs (AMD EPYC).", "The learned potential PET-OMat, screening and relaxations of candidate slabs, 4 runs: from 1.8 min (at most 96 atoms, 1 face) to 15 min (at most 200 atoms, 6 faces) on 16 vCPUs (AMD EPYC), summing to 21 min.", "r²SCAN single point, 4 runs (spin-polarised, cell with vacuum): from 7.9 min (120 atoms, 60 k-points) to 20 min (300 atoms, 6 k-points) on 32 vCPUs, summing to 53 min.", "r²SCAN single point, 15 runs (spin-polarised): from 28 s (60 atoms, 40 k-points) to 8.3 min (180 atoms, 6 k-points, cell with vacuum) on 16 vCPUs (AMD EPYC), summing to 37 min.", "r²SCAN single point, out of memory, 2 runs (300 atoms, 20 k-points, spin-polarised, cell with vacuum): 13 to 19 s each on 16 vCPUs (AMD EPYC).", "r²SCAN relaxation in a fixed cell, 7 runs (spin-polarised, cell with vacuum): from 1.9 min (60 atoms, 8 k-points, 7 steps) to 16 min (180 atoms, 4 k-points, 12 steps) on 16 vCPUs (AMD EPYC), summing to 42 min.", "r²SCAN relaxation in a fixed cell (300 atoms, 4 k-points, spin-polarised, cell with vacuum, 14 steps): 28 min on 32 vCPUs (Intel Xeon).", "r²SCAN single point with band energies (300 atoms, 6 k-points, bands at 14 k-points, spin-polarised, cell with vacuum): 23 min on 32 vCPUs (AMD EPYC).", "r²SCAN single point with band energies, 5 runs (spin-polarised): from 19 s (60 atoms, 8 k-points, bands at 1 k-point) to 9.3 min (120 atoms, 10 k-points, bands at 18 k-points, cell with vacuum) on 16 vCPUs (AMD EPYC), summing to 25 min.", "HSE06 single point with band energies (60 atoms, 6 k-points, bands at 3 k-points, spin-polarised): 3.9 min on 32 vCPUs (Intel Xeon).", "HSE06 single point, 3 runs (60 atoms, 6 k-points, spin-polarised, cell with vacuum): 5.8 to 8.7 min each on 16 vCPUs (AMD EPYC), summing to 22 min.", "Together these used 97 vCPU-hours."]}}